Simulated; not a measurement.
{"formula": "Sr2Cu2Au", "space_group": "C2/m", "property": "electric field gradients and quadrupole couplings", "method": {"name": "r²SCAN", "program": "dft", "known_error": "These runs use's own PAW data, which differ from the ground state's."}, "notes": ["The gradients are for atoms at rest. Vzz is the tensor's principal value of largest size. A coupling is the size of eQVzz/h, for the isotope's tabulated quadrupole moment Q (Stone, IAEA, INDC(NDS)-0833, 2021). A site's number counts its element's sites in the structure's order.", "Spin–orbit coupling is left out, which can move the gradients at and beside Au. In our tests it moved some heavy elements' by next to nothing, and Bi's in Bi₂Se₃ by over half."], "values": {"sites": {"Sr1": {"Vzz_1e21_V_per_m2": 2.67, "asymmetry": 0.1, "isotope": "87Sr", "quadrupole_coupling_size_MHz": 19.7, "highest_NQR_line_MHz": 3.27}, "Sr2": {"Vzz_1e21_V_per_m2": -3.07, "asymmetry": 0.47, "isotope": "87Sr", "quadrupole_coupling_size_MHz": 22.7, "highest_NQR_line_MHz": 3.71}, "Cu1": {"Vzz_1e21_V_per_m2": 5.01, "asymmetry": 0.11, "isotope": "63Cu", "quadrupole_coupling_size_MHz": 26.6, "highest_NQR_line_MHz": 13.4}, "Cu2": {"Vzz_1e21_V_per_m2": -3.68, "asymmetry": 0.73, "isotope": "63Cu", "quadrupole_coupling_size_MHz": 19.6, "highest_NQR_line_MHz": 10.6}, "Au": {"Vzz_1e21_V_per_m2": 23.3, "asymmetry": 0.05, "Vzz_axis": "at 87° to its shortest bond (to Cu)", "isotope": "197Au", "quadrupole_coupling_size_MHz": 308, "highest_NQR_line_MHz": 154}}}, "structure": {"cell": {"a": 11.216, "b": 4.453, "c": 11.47, "beta": 116.46}, "sites": [["Sr", "4i", 0.0932, 0, 0.3909], ["Sr", "4i", 0.3027, 0, 0.8602], ["Cu", "4i", 0.0407, 0, 0.9195], ["Cu", "4i", 0.3978, 0, 0.3958], ["Au", "4i", 0.425, 0, 0.1802]], "relaxed_in": "r²SCAN", "starting_structure": "a calculated one from the Alexandria database"}, "ground_state": {"method": "r²SCAN", "program": "dft", "energy_above_hull_meV_per_atom": 65, "magnetic_order": "none"}, "notes_on_the_results": {"notes": ["By Löwdin's projections in the DFT code, Au's d orbitals hold 9.71 electrons, and dxy + dx²−y² − (dxz + dyz)/2 − dz² is −0.01, with z along the axis of Vzz. These counts move charge from anions to cations, so they compare only between sites with like neighbours, and to about 0.03 electron. A positive imbalance makes Vzz more positive, but uneven p orbitals, which aren't counted, often outweigh it.", "The gradient at Au is less sure than the known error says. Those of linear gold(I) were 11 to 38% too small, and those of square-planar gold(III) up to 1.9 mm/s off, most of all where the measured one is near zero.", "At Sr1, Sr2, Cu1 and Cu2, a coarser mesh of k-points may change the gradient by up to a quarter, or by 0.04 × 10²¹ V/m² where it is small."]}, "run_times": {"this_property": ["r²SCAN single point with electric field gradients (10 atoms, 1,620 k-points): 1.8 min on 16 vCPUs (Intel Xeon).", "r²SCAN single point with electric field gradients on a coarser k-mesh as a check (10 atoms, 864 k-points): 82 s on 16 vCPUs (Intel Xeon).", "r²SCAN single point (10 atoms, 450 k-points): 33 s on 16 vCPUs (AMD EPYC).", "Together these used 59 vCPU-minutes."]}}